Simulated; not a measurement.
{"formula": "BaLaCuSe3", "space_group": "Pnma", "property": "electric field gradients and quadrupole couplings", "method": {"name": "r²SCAN+rVV10", "program": "dft", "known_error": "In our tests on 74 crystals, 83 quadrupole couplings of various elements lay typically 10% from the measured ones, and within 25% four times in five, though small ones can be far off."}, "notes": ["The gradients are for atoms at rest. Vzz is the tensor's principal value of largest size. A coupling is the size of eQVzz/h, for the isotope's tabulated quadrupole moment Q (Stone, IAEA, INDC(NDS)-0833, 2021). A site's number counts its element's sites in the structure's order.", "The remaining notes are on the crystal's structure and ground state.", "A crystal with this formula and space group has been made, but this one began from another, predicted structure, and needn't have the same arrangement of atoms.", "r²SCAN+rVV10 puts Cu's and Ag's filled d levels too high, so such a compound's gap is typically 0.6 to 1.1 eV too narrow, and can close."], "caution": "Some of these results are doubtful; see the notes after them.", "structure": {"cell": {"a": 11.772, "b": 4.385, "c": 12.194}, "sites": [["Ba", "4c", 0.1863, 0.25, 0.0046], ["La", "4c", 0.013, 0.25, 0.6828], ["Cu", "4c", 0.2559, 0.25, 0.2909], ["Se", "4c", 0.1108, 0.25, 0.4404], ["Se", "4c", 0.2758, 0.25, 0.7026], ["Se", "4c", 0.4517, 0.25, 0.3533]], "relaxed_in": "r²SCAN+rVV10", "starting_structure": "a calculated one from the Open Quantum Materials Database"}, "values": {"sites": {"Ba": {"Vzz_1e21_V_per_m2": 2.15, "asymmetry": 0.83, "isotope": "137Ba", "quadrupole_coupling_size_MHz": 12.3, "highest_NQR_line_MHz": 6.81}, "La": {"Vzz_1e21_V_per_m2": -3.28, "asymmetry": 0.75, "isotope": "139La", "quadrupole_coupling_size_MHz": 16.4, "highest_NQR_line_MHz": 3.3}, "Cu": {"Vzz_1e21_V_per_m2": 2.72, "asymmetry": 0.05, "Vzz_axis": "at 77° to its shortest bond (to Se)", "isotope": "63Cu", "quadrupole_coupling_size_MHz": 14.4, "highest_NQR_line_MHz": 7.22}, "Se1": {"Vzz_1e21_V_per_m2": 6.51, "asymmetry": 0.08}, "Se2": {"Vzz_1e21_V_per_m2": 12.1, "asymmetry": 0.25}, "Se3": {"Vzz_1e21_V_per_m2": 5.88, "asymmetry": 0.19}}}, "ground_state": {"method": "r²SCAN+rVV10", "program": "dft", "energy_above_hull_meV_per_atom": 0, "magnetic_order": "none"}, "notes_on_the_results": {"notes": ["Among the atoms of Cu, Vzz lies along 2 different directions.", "By Löwdin's projections, Cu's d orbitals hold 9.80 electrons, and dxy + dx²−y² − (dxz + dyz)/2 − dz² is +0.01, with z along the axis of Vzz. These counts move charge from anions to cations, so they compare only between sites with like neighbours, and to about 0.03 electron. A positive imbalance makes Vzz more positive, but uneven p orbitals, which aren't counted, often outweigh it.", "Where the asymmetry is near 1, Vzz's sign and axis say little."]}, "run_times": {"this_property": ["r²SCAN+rVV10 single point with electric field gradients (24 atoms, 84 k-points): 19 s on 16 vCPUs (AMD EPYC).", "r²SCAN+rVV10 single point (24 atoms, 84 k-points): 28 s on 16 vCPUs (AMD EPYC).", "Together these used 13 vCPU-minutes."]}}